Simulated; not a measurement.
{"series": "dissociative adsorption, as the reaction changes (crystal: Si; face: (001)-2×1; cover of the other sites: none; a guest atom: with one P atom just under the site; at the two atoms of one dimer (bare Si and bare Si))", "what_changes": "the reaction", "about": "These values are gathered from the members' own records, and the series may have further members that aren't given here. A pair of members is compared in the methods that have both. The methods disagree on it if two put it in opposite orders, each by more than any stated margin, and it's otherwise too close to tell if one is within that margin. Signs are counted likewise. A percentage is null where the mean size is within the margin. Agreement between methods doesn't show that they're right.", "quantities": [{"quantity": "the barrier from the lowest earlier minimum on the surface to the saddle, in eV", "methods_and_checks": ["Plane-wave PAW DFT on slabs in the DFT code, with no zero-point terms. A learned potential proposed the structures, r²SCAN+rVV10 converged them, and any other method is a single point on those. This sort of step missed our check against measurements. Against 3 measured activation energies of hydrides' and HCl's sticking on Si(001) and Ge(001), with zero-point terms added and the lowest of our mechanisms for each, r²SCAN+rVV10 was off by 0.33 eV on average (98% of their mean size), and too low in each. On the same structures the error was 0.26 eV (77%) in HSE06-D3(BJ), 0.21 eV (62%) in rev-vdW-DF2, 0.19 eV (57%) in RPBE. An apparent activation energy of sticking is only a rough measure of the saddle's energy from the gas. RPBE has no dispersion term, so can put a state that dispersion binds, as it does a large adsorbed molecule, far too high. The methods' agreement is therefore also counted without it."], "members": [{"member": "AsH₃(g) → AsH₂* + H*", "note": "Its own record lists a doubt. The program warned of one of its states in HSE06-D3(BJ).", "r²SCAN+rVV10": 0.56, "HSE06-D3(BJ)": 0.58, "rev-vdW-DF2": 0.58, "RPBE": 0.58}, {"member": "BH₃(g) → BH₂* + H*", "note": "Its own record lists a doubt. Its path starts with one bond already parted, for which no saddle was located. In its lowest product a fragment is also bonded to a further atom of the surface, and other members may have missed such a form.", "r²SCAN+rVV10": 0.05, "HSE06-D3(BJ)": 0.05, "rev-vdW-DF2": 0.05, "RPBE": 0.06}, {"member": "GeH₄(g) → GeH₃* + H*", "r²SCAN+rVV10": 0.31, "HSE06-D3(BJ)": 0.29, "rev-vdW-DF2": 0.35, "RPBE": 0.35}, {"member": "PH₃(g) → PH₂* + H*", "note": "Its own record lists a doubt. The program warned of one of its states in HSE06-D3(BJ).", "r²SCAN+rVV10": 0.68, "HSE06-D3(BJ)": 0.71, "rev-vdW-DF2": 0.7, "RPBE": 0.7}, {"member": "SiH₂Cl₂(g) → SiHCl₂* + H*", "note": "Its own record lists a doubt.", "r²SCAN+rVV10": 0.22, "HSE06-D3(BJ)": 0.2, "rev-vdW-DF2": 0.28, "RPBE": 0.29}, {"member": "SiH₃CH₃(g) → SiH₂CH₃* + H*", "r²SCAN+rVV10": 0.26, "HSE06-D3(BJ)": 0.25, "rev-vdW-DF2": 0.33, "RPBE": 0.32}, {"member": "SiH₄(g) → SiH₃* + H*", "r²SCAN+rVV10": 0.24, "HSE06-D3(BJ)": 0.24, "rev-vdW-DF2": 0.32, "RPBE": 0.3}, {"member": "Si₂H₆(g) → Si₂H₅* + H*", "note": "Its own record lists a doubt.", "r²SCAN+rVV10": 0.42, "HSE06-D3(BJ)": 0.46, "rev-vdW-DF2": 0.48, "RPBE": 0.32}], "agreement": {"margin": 0.03, "all methods but RPBE": {"on_each_member's_sign": {"agree": 8, "disagree": 0}, "on_each_pair's_order": {"agree": 24, "disagree": 0, "too_close_to_tell": 4}}, "all methods": {"on_each_member's_sign": {"agree": 8, "disagree": 0}, "on_each_pair's_order": {"agree": 19, "disagree": 0, "too_close_to_tell": 9}}, "HSE06-D3(BJ) against r²SCAN+rVV10": {"on_each_member's_sign": {"agree": 8, "disagree": 0}, "on_each_pair's_order": {"agree": 26, "disagree": 0, "too_close_to_tell": 2}, "mean_difference": 0.005, "mean_absolute_difference_as_percent_of_the_mean_size": 5.1, "mean_absolute_difference_in_changes_between_members_as_percent_of_their_mean_size": 11.3}, "rev-vdW-DF2 against r²SCAN+rVV10": {"on_each_member's_sign": {"agree": 8, "disagree": 0}, "on_each_pair's_order": {"agree": 24, "disagree": 0, "too_close_to_tell": 4}, "mean_difference": 0.0437, "mean_absolute_difference_as_percent_of_the_mean_size": 12.8, "mean_absolute_difference_in_changes_between_members_as_percent_of_their_mean_size": 14.2}, "RPBE against r²SCAN+rVV10": {"on_each_member's_sign": {"agree": 8, "disagree": 0}, "on_each_pair's_order": {"agree": 20, "disagree": 0, "too_close_to_tell": 8}, "mean_difference": 0.0225, "mean_absolute_difference_as_percent_of_the_mean_size": 13.9, "mean_absolute_difference_in_changes_between_members_as_percent_of_their_mean_size": 23.6}}}, {"quantity": "the largest rise on the whole way from the reactants to the products, any desorption included, in eV", "methods_and_checks": ["Plane-wave PAW DFT on slabs in the DFT code, with no zero-point terms. A learned potential proposed the structures, r²SCAN+rVV10 converged them, and any other method is a single point on those. This sort of step missed our check against measurements. Against 3 measured activation energies of hydrides' and HCl's sticking on Si(001) and Ge(001), with zero-point terms added and the lowest of our mechanisms for each, r²SCAN+rVV10 was off by 0.33 eV on average (98% of their mean size), and too low in each. On the same structures the error was 0.26 eV (77%) in HSE06-D3(BJ), 0.21 eV (62%) in rev-vdW-DF2, 0.19 eV (57%) in RPBE. An apparent activation energy of sticking is only a rough measure of the saddle's energy from the gas. RPBE has no dispersion term, so can put a state that dispersion binds, as it does a large adsorbed molecule, far too high. The methods' agreement is therefore also counted without it."], "members": [{"member": "AsH₃(g) → AsH₂* + H*", "note": "Its own record lists a doubt. The program warned of one of its states in HSE06-D3(BJ).", "r²SCAN+rVV10": 0.56, "HSE06-D3(BJ)": 0.58, "rev-vdW-DF2": 0.58, "RPBE": 0.58}, {"member": "BH₃(g) → BH₂* + H*", "note": "Its own record lists a doubt. Its path starts with one bond already parted, for which no saddle was located. In its lowest product a fragment is also bonded to a further atom of the surface, and other members may have missed such a form.", "r²SCAN+rVV10": 0.05, "HSE06-D3(BJ)": 0.05, "rev-vdW-DF2": 0.05, "RPBE": 0.06}, {"member": "GeH₄(g) → GeH₃* + H*", "r²SCAN+rVV10": 0.31, "HSE06-D3(BJ)": 0.29, "rev-vdW-DF2": 0.35, "RPBE": 0.35}, {"member": "PH₃(g) → PH₂* + H*", "note": "Its own record lists a doubt. The program warned of one of its states in HSE06-D3(BJ).", "r²SCAN+rVV10": 0.68, "HSE06-D3(BJ)": 0.71, "rev-vdW-DF2": 0.7, "RPBE": 0.7}, {"member": "SiH₂Cl₂(g) → SiHCl₂* + H*", "note": "Its own record lists a doubt.", "r²SCAN+rVV10": 0.22, "HSE06-D3(BJ)": 0.2, "rev-vdW-DF2": 0.28, "RPBE": 0.48}, {"member": "SiH₃CH₃(g) → SiH₂CH₃* + H*", "r²SCAN+rVV10": 0.26, "HSE06-D3(BJ)": 0.25, "rev-vdW-DF2": 0.33, "RPBE": 0.35}, {"member": "SiH₄(g) → SiH₃* + H*", "r²SCAN+rVV10": 0.24, "HSE06-D3(BJ)": 0.24, "rev-vdW-DF2": 0.32, "RPBE": 0.39}, {"member": "Si₂H₆(g) → Si₂H₅* + H*", "note": "Its own record lists a doubt.", "r²SCAN+rVV10": 0.42, "HSE06-D3(BJ)": 0.46, "rev-vdW-DF2": 0.48, "RPBE": 0.44}], "agreement": {"margin": 0.03, "all methods but RPBE": {"on_each_member's_sign": {"agree": 8, "disagree": 0}, "on_each_pair's_order": {"agree": 24, "disagree": 0, "too_close_to_tell": 4}}, "all methods": {"on_each_member's_sign": {"agree": 8, "disagree": 0}, "on_each_pair's_order": {"agree": 21, "disagree": 5, "too_close_to_tell": 2}}, "HSE06-D3(BJ) against r²SCAN+rVV10": {"on_each_member's_sign": {"agree": 8, "disagree": 0}, "on_each_pair's_order": {"agree": 26, "disagree": 0, "too_close_to_tell": 2}, "mean_difference": 0.005, "mean_absolute_difference_as_percent_of_the_mean_size": 5.1, "mean_absolute_difference_in_changes_between_members_as_percent_of_their_mean_size": 11.3}, "rev-vdW-DF2 against r²SCAN+rVV10": {"on_each_member's_sign": {"agree": 8, "disagree": 0}, "on_each_pair's_order": {"agree": 24, "disagree": 0, "too_close_to_tell": 4}, "mean_difference": 0.0437, "mean_absolute_difference_as_percent_of_the_mean_size": 12.8, "mean_absolute_difference_in_changes_between_members_as_percent_of_their_mean_size": 14.2}, "RPBE against r²SCAN+rVV10": {"on_each_member's_sign": {"agree": 8, "disagree": 0}, "on_each_pair's_order": {"agree": 21, "disagree": 4, "too_close_to_tell": 3}, "mean_difference": 0.0762, "mean_absolute_difference_as_percent_of_the_mean_size": 22.3, "mean_absolute_difference_in_changes_between_members_as_percent_of_their_mean_size": 39.3}}}, {"quantity": "the saddle's energy from the gas, in eV", "methods_and_checks": ["Plane-wave PAW DFT on slabs in the DFT code, with no zero-point terms. A learned potential proposed the structures, r²SCAN+rVV10 converged them, and any other method is a single point on those. This sort of step missed our check against measurements. Against 3 measured activation energies of hydrides' and HCl's sticking on Si(001) and Ge(001), with zero-point terms added and the lowest of our mechanisms for each, r²SCAN+rVV10 was off by 0.33 eV on average (98% of their mean size), and too low in each. On the same structures the error was 0.26 eV (77%) in HSE06-D3(BJ), 0.21 eV (62%) in rev-vdW-DF2, 0.19 eV (57%) in RPBE. An apparent activation energy of sticking is only a rough measure of the saddle's energy from the gas. RPBE has no dispersion term, so can put a state that dispersion binds, as it does a large adsorbed molecule, far too high. The methods' agreement is therefore also counted without it."], "members": [{"member": "AsH₃(g) → AsH₂* + H*", "note": "Its own record lists a doubt. The program warned of one of its states in HSE06-D3(BJ).", "r²SCAN+rVV10": -0.44, "HSE06-D3(BJ)": -0.62, "rev-vdW-DF2": -0.26, "RPBE": 0.16}, {"member": "BH₃(g) → BH₂* + H*", "note": "Its own record lists a doubt. Its path starts with one bond already parted, for which no saddle was located. In its lowest product a fragment is also bonded to a further atom of the surface, and other members may have missed such a form. The program warned of one of its states in HSE06-D3(BJ).", "r²SCAN+rVV10": -2.12, "HSE06-D3(BJ)": -2.12, "rev-vdW-DF2": -1.83, "RPBE": -1.51}, {"member": "GeH₄(g) → GeH₃* + H*", "note": "The program warned of one of its states in HSE06-D3(BJ).", "r²SCAN+rVV10": -0.11, "HSE06-D3(BJ)": -0.24, "rev-vdW-DF2": 0.01, "RPBE": 0.38}, {"member": "PH₃(g) → PH₂* + H*", "note": "Its own record lists a doubt. The program warned of one of its states in HSE06-D3(BJ).", "r²SCAN+rVV10": -0.61, "HSE06-D3(BJ)": -0.71, "rev-vdW-DF2": -0.42, "RPBE": 0.0}, {"member": "SiH₂Cl₂(g) → SiHCl₂* + H*", "note": "Its own record lists a doubt. The program warned of one of its states in HSE06-D3(BJ).", "r²SCAN+rVV10": -0.19, "HSE06-D3(BJ)": -0.37, "rev-vdW-DF2": -0.06, "RPBE": 0.48}, {"member": "SiH₃CH₃(g) → SiH₂CH₃* + H*", "note": "The program warned of one of its states in HSE06-D3(BJ).", "r²SCAN+rVV10": -0.28, "HSE06-D3(BJ)": -0.43, "rev-vdW-DF2": -0.12, "RPBE": 0.35}, {"member": "SiH₄(g) → SiH₃* + H*", "note": "The program warned of one of its states in HSE06-D3(BJ).", "r²SCAN+rVV10": -0.13, "HSE06-D3(BJ)": -0.26, "rev-vdW-DF2": 0.03, "RPBE": 0.39}, {"member": "Si₂H₆(g) → Si₂H₅* + H*", "note": "Its own record lists a doubt. The program warned of one of its states in HSE06-D3(BJ).", "r²SCAN+rVV10": -0.18, "HSE06-D3(BJ)": -0.37, "rev-vdW-DF2": -0.07, "RPBE": 0.44}], "agreement": {"margin": 0.03, "all methods but RPBE": {"on_each_member's_sign": {"agree": 6, "disagree": 0, "too_close_to_tell": 2}, "on_each_pair's_order": {"agree": 26, "disagree": 0, "too_close_to_tell": 2}}, "all methods": {"on_each_member's_sign": {"agree": 1, "disagree": 6, "too_close_to_tell": 1}, "on_each_pair's_order": {"agree": 21, "disagree": 4, "too_close_to_tell": 3}}, "HSE06-D3(BJ) against r²SCAN+rVV10": {"on_each_member's_sign": {"agree": 8, "disagree": 0}, "on_each_pair's_order": {"agree": 26, "disagree": 0, "too_close_to_tell": 2}, "mean_difference": -0.133, "mean_absolute_difference_as_percent_of_the_mean_size": 26.1, "mean_absolute_difference_in_changes_between_members_as_percent_of_their_mean_size": 11.0}, "rev-vdW-DF2 against r²SCAN+rVV10": {"on_each_member's_sign": {"agree": 6, "disagree": 0, "too_close_to_tell": 2}, "on_each_pair's_order": {"agree": 26, "disagree": 0, "too_close_to_tell": 2}, "mean_difference": 0.168, "mean_absolute_difference_as_percent_of_the_mean_size": 33.0, "mean_absolute_difference_in_changes_between_members_as_percent_of_their_mean_size": 10.1}, "RPBE against r²SCAN+rVV10": {"on_each_member's_sign": {"agree": 1, "disagree": 6, "too_close_to_tell": 1}, "on_each_pair's_order": {"agree": 21, "disagree": 4, "too_close_to_tell": 3}, "mean_difference": 0.594, "mean_absolute_difference_as_percent_of_the_mean_size": 117.0, "mean_absolute_difference_in_changes_between_members_as_percent_of_their_mean_size": 10.8}}}, {"quantity": "the adsorption energy, in eV", "methods_and_checks": ["Plane-wave PAW DFT on slabs in the DFT code, with no zero-point terms. A learned potential proposed the structures, r²SCAN+rVV10 converged them, and any other method is a single point on those. This sort of step missed our check against measurements. Against 3 measured activation energies of hydrides' and HCl's sticking on Si(001) and Ge(001), with zero-point terms added and the lowest of our mechanisms for each, r²SCAN+rVV10 was off by 0.33 eV on average (98% of their mean size), and too low in each. On the same structures the error was 0.26 eV (77%) in HSE06-D3(BJ), 0.21 eV (62%) in rev-vdW-DF2, 0.19 eV (57%) in RPBE. An apparent activation energy of sticking is only a rough measure of the saddle's energy from the gas. RPBE has no dispersion term, so can put a state that dispersion binds, as it does a large adsorbed molecule, far too high. The methods' agreement is therefore also counted without it."], "members": [{"member": "AsH₃(g) → AsH₂* + H*", "note": "Its own record lists a doubt. The program warned of one of its states in HSE06-D3(BJ).", "r²SCAN+rVV10": -1.01, "HSE06-D3(BJ)": -1.2, "rev-vdW-DF2": -0.84, "RPBE": -0.42}, {"member": "GeH₄(g) → GeH₃* + H*", "note": "The program warned of one of its states in HSE06-D3(BJ).", "r²SCAN+rVV10": -0.42, "HSE06-D3(BJ)": -0.54, "rev-vdW-DF2": -0.35, "RPBE": 0.03}, {"member": "PH₃(g) → PH₂* + H*", "note": "Its own record lists a doubt. The program warned of one of its states in HSE06-D3(BJ).", "r²SCAN+rVV10": -1.29, "HSE06-D3(BJ)": -1.42, "rev-vdW-DF2": -1.12, "RPBE": -0.7}, {"member": "SiH₂Cl₂(g) → SiHCl₂* + H*", "note": "Its own record lists a doubt. The program warned of one of its states in HSE06-D3(BJ).", "r²SCAN+rVV10": -0.4, "HSE06-D3(BJ)": -0.58, "rev-vdW-DF2": -0.35, "RPBE": 0.19}, {"member": "SiH₃CH₃(g) → SiH₂CH₃* + H*", "note": "The program warned of one of its states in HSE06-D3(BJ).", "r²SCAN+rVV10": -0.54, "HSE06-D3(BJ)": -0.68, "rev-vdW-DF2": -0.45, "RPBE": 0.03}, {"member": "SiH₄(g) → SiH₃* + H*", "note": "The program warned of one of its states in HSE06-D3(BJ).", "r²SCAN+rVV10": -0.37, "HSE06-D3(BJ)": -0.5, "rev-vdW-DF2": -0.29, "RPBE": 0.09}, {"member": "Si₂H₆(g) → Si₂H₅* + H*", "note": "Its own record lists a doubt. The program warned of one of its states in HSE06-D3(BJ).", "r²SCAN+rVV10": -0.61, "HSE06-D3(BJ)": -0.83, "rev-vdW-DF2": -0.54, "RPBE": 0.12}], "agreement": {"margin": 0.03, "all methods but RPBE": {"on_each_member's_sign": {"agree": 7, "disagree": 0}, "on_each_pair's_order": {"agree": 19, "disagree": 0, "too_close_to_tell": 2}}, "all methods": {"on_each_member's_sign": {"agree": 2, "disagree": 3, "too_close_to_tell": 2}, "on_each_pair's_order": {"agree": 15, "disagree": 4, "too_close_to_tell": 2}}, "HSE06-D3(BJ) against r²SCAN+rVV10": {"on_each_member's_sign": {"agree": 7, "disagree": 0}, "on_each_pair's_order": {"agree": 19, "disagree": 0, "too_close_to_tell": 2}, "mean_difference": -0.159, "mean_absolute_difference_as_percent_of_the_mean_size": 23.9, "mean_absolute_difference_in_changes_between_members_as_percent_of_their_mean_size": 11.3}, "rev-vdW-DF2 against r²SCAN+rVV10": {"on_each_member's_sign": {"agree": 7, "disagree": 0}, "on_each_pair's_order": {"agree": 19, "disagree": 0, "too_close_to_tell": 2}, "mean_difference": 0.1, "mean_absolute_difference_as_percent_of_the_mean_size": 15.1, "mean_absolute_difference_in_changes_between_members_as_percent_of_their_mean_size": 13.9}, "RPBE against r²SCAN+rVV10": {"on_each_member's_sign": {"agree": 2, "disagree": 3, "too_close_to_tell": 2}, "on_each_pair's_order": {"agree": 15, "disagree": 2, "too_close_to_tell": 4}, "mean_difference": 0.569, "mean_absolute_difference_as_percent_of_the_mean_size": 85.8, "mean_absolute_difference_in_changes_between_members_as_percent_of_their_mean_size": 26.9}}}, {"quantity": "the reaction energy, in eV", "methods_and_checks": ["Plane-wave PAW DFT on slabs in the DFT code, with no zero-point terms. A learned potential proposed the structures, r²SCAN+rVV10 converged them, and any other method is a single point on those. This sort of step missed our check against measurements. Against 3 measured activation energies of hydrides' and HCl's sticking on Si(001) and Ge(001), with zero-point terms added and the lowest of our mechanisms for each, r²SCAN+rVV10 was off by 0.33 eV on average (98% of their mean size), and too low in each. On the same structures the error was 0.26 eV (77%) in HSE06-D3(BJ), 0.21 eV (62%) in rev-vdW-DF2, 0.19 eV (57%) in RPBE. An apparent activation energy of sticking is only a rough measure of the saddle's energy from the gas. RPBE has no dispersion term, so can put a state that dispersion binds, as it does a large adsorbed molecule, far too high. The methods' agreement is therefore also counted without it."], "members": [{"member": "AsH₃(g) → AsH₂* + H*", "note": "Its own record lists a doubt. The program warned of one of its states in HSE06-D3(BJ).", "r²SCAN+rVV10": -2.6, "HSE06-D3(BJ)": -2.73, "rev-vdW-DF2": -2.3, "RPBE": -1.87}, {"member": "BH₃(g) → BH₂* + H*", "note": "Its own record lists a doubt. In its lowest product a fragment is also bonded to a further atom of the surface, and other members may have missed such a form. The program warned of one of its states in HSE06-D3(BJ).", "r²SCAN+rVV10": -2.82, "HSE06-D3(BJ)": -2.77, "rev-vdW-DF2": -2.5, "RPBE": -2.18}, {"member": "GeH₄(g) → GeH₃* + H*", "note": "The program warned of one of its states in HSE06-D3(BJ).", "r²SCAN+rVV10": -2.47, "HSE06-D3(BJ)": -2.57, "rev-vdW-DF2": -2.18, "RPBE": -1.82}, {"member": "PH₃(g) → PH₂* + H*", "note": "Its own record lists a doubt. The program warned of one of its states in HSE06-D3(BJ).", "r²SCAN+rVV10": -2.45, "HSE06-D3(BJ)": -2.54, "rev-vdW-DF2": -2.16, "RPBE": -1.74}, {"member": "SiH₂Cl₂(g) → SiHCl₂* + H*", "note": "Its own record lists a doubt. The program warned of one of its states in HSE06-D3(BJ).", "r²SCAN+rVV10": -2.53, "HSE06-D3(BJ)": -2.71, "rev-vdW-DF2": -2.26, "RPBE": -1.61}, {"member": "SiH₃CH₃(g) → SiH₂CH₃* + H*", "note": "The program warned of one of its states in HSE06-D3(BJ).", "r²SCAN+rVV10": -2.4, "HSE06-D3(BJ)": -2.52, "rev-vdW-DF2": -2.12, "RPBE": -1.68}, {"member": "SiH₄(g) → SiH₃* + H*", "note": "The program warned of one of its states in HSE06-D3(BJ).", "r²SCAN+rVV10": -2.34, "HSE06-D3(BJ)": -2.43, "rev-vdW-DF2": -2.05, "RPBE": -1.71}, {"member": "Si₂H₆(g) → Si₂H₅* + H*", "note": "Its own record lists a doubt. In RPBE another of its products lies lower. The program warned of one of its states in HSE06-D3(BJ).", "r²SCAN+rVV10": -2.6, "HSE06-D3(BJ)": -2.77, "rev-vdW-DF2": -2.3, "RPBE": -1.68}], "agreement": {"margin": 0.03, "all methods but RPBE": {"on_each_member's_sign": {"agree": 8, "disagree": 0}, "on_each_pair's_order": {"agree": 23, "disagree": 0, "too_close_to_tell": 5}}, "all methods": {"on_each_member's_sign": {"agree": 8, "disagree": 0}, "on_each_pair's_order": {"agree": 13, "disagree": 7, "too_close_to_tell": 8}}, "HSE06-D3(BJ) against r²SCAN+rVV10": {"on_each_member's_sign": {"agree": 8, "disagree": 0}, "on_each_pair's_order": {"agree": 23, "disagree": 0, "too_close_to_tell": 5}, "mean_difference": -0.104, "mean_absolute_difference_as_percent_of_the_mean_size": 4.6, "mean_absolute_difference_in_changes_between_members_as_percent_of_their_mean_size": 44.1}, "rev-vdW-DF2 against r²SCAN+rVV10": {"on_each_member's_sign": {"agree": 8, "disagree": 0}, "on_each_pair's_order": {"agree": 26, "disagree": 0, "too_close_to_tell": 2}, "mean_difference": 0.293, "mean_absolute_difference_as_percent_of_the_mean_size": 11.6, "mean_absolute_difference_in_changes_between_members_as_percent_of_their_mean_size": 9.9}, "RPBE against r²SCAN+rVV10": {"on_each_member's_sign": {"agree": 8, "disagree": 0}, "on_each_pair's_order": {"agree": 16, "disagree": 6, "too_close_to_tell": 6}, "mean_difference": 0.74, "mean_absolute_difference_as_percent_of_the_mean_size": 29.3, "mean_absolute_difference_in_changes_between_members_as_percent_of_their_mean_size": 75.6}}}]}